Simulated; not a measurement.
{"formula": "K3LuV2O8", "space_group": "P-3m1", "property": "electronic permittivity and Born charges", "method": {"name": "HSE06 perturbation theory, with the ions held, on the structure from r²SCAN", "program": "dft", "known_error": "In our tests of HSE06 on 19 crystals without moments, the electronic permittivity was typically 2% from the measured one, and at worst 35% too low."}, "notes": ["The indices and the reflectance, at normal incidence, hold well below the gap and above the vibrations, and the polarisability is by Clausius and Mossotti's relation. A single permittivity is a mean over directions, and the single index and the reflectance follow from the mean electronic permittivity. The principal indices are listed lowest first, and the birefringence is their spread.", "Tensors have x along a and y in the plane of a and b, and a Born tensor is that of the atom at its site's listed position, with a row for each direction of the field. An element's sites are numbered in the structure's order.", "The structure's stability wasn't tested in HSE06.", "The remaining notes are on the crystal's structure and ground state.", "In a chromate or an alkali metal's vanadate, the gap in r²SCAN can be too wide, as four were by 15 to 23% in our tests."], "values": {"electronic_permittivity": 3.08, "refractive_index": 1.75, "principal_refractive_indices": [1.751, 1.755, 1.755], "birefringence": 0.005, "reflectance_below_the_gap": 0.075, "electronic_polarisability_Å3_per_formula_unit": 21.8, "electronic_permittivity_tensor": [[3.08, 0, 0], [0, 3.08, 0], [0, 0, 3.06]], "born_charges_e": [{"site": "K1", "mean": 1.24, "tensor": [[1.26, 0, 0], [0, 1.26, 0], [0, 0, 1.21]]}, {"site": "K2", "mean": 1.2, "tensor": [[1.13, 0, 0], [0, 1.13, 0], [0, 0, 1.32]]}, {"site": "Lu", "mean": 4.8, "tensor": [[5.06, 0, 0], [0, 5.06, 0], [0, 0, 4.29]]}, {"site": "V", "mean": 3.74, "tensor": [[3.72, 0, 0], [0, 3.72, 0], [0, 0, 3.78]]}, {"site": "O1", "mean": -1.57, "tensor": [[-0.72, 0, 0], [0, -0.72, 0], [0, 0, -3.25]]}, {"site": "O2", "mean": -2.13, "tensor": [[-3.08, 1.12, -1.13], [1.12, -1.78, 0.65], [-0.95, 0.55, -1.53]]}]}, "structure": {"cell": {"a": 5.866, "c": 7.486}, "sites": [["K", "1a", 0, 0, 0], ["K", "2d", "1/3", "2/3", 0.3179], ["Lu", "1b", 0, 0, 0.5], ["V", "2d", "1/3", "2/3", 0.7573], ["O", "2d", "1/3", "2/3", 0.9769], ["O", "6i", 0.1736, 0.8264, 0.6752]], "relaxed_in": "r²SCAN", "starting_structure": "a measured one from the Crystallography Open Database"}, "ground_state": {"method": "r²SCAN", "program": "dft", "energy_above_hull_meV_per_atom": 0, "magnetic_order": "none"}, "run_times": {"this_property": ["HSE06 single point (14 atoms, 18 k-points): 18 s on 16 vCPUs (Intel Xeon).", "HSE06 DFPT permittivity and Born charges with their ground state (14 atoms, 18 k-points, further k-points of its own for the field's response): 50 s on 16 vCPUs (Intel Xeon).", "Together these used 18 vCPU-minutes."]}}